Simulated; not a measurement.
{"formula": "GdTi6Sn4", "space_group": "R-3m", "property": "electric field gradients and quadrupole couplings", "method": {"name": "r²SCAN", "program": "dft", "known_error": "In our tests on 74 crystals, none a known magnet or with a U, 83 quadrupole couplings lay typically 10% from the measured ones, but small ones can be far off, and in four salts with nearly degenerate d orbitals Fe's Mössbauer splittings were mostly 1.6 to 3 times too large."}, "notes": ["The gradients are for atoms at rest. Vzz is the tensor's principal value of largest size. A coupling is the size of eQVzz/h, for the isotope's tabulated quadrupole moment Q (Stone, IAEA, INDC(NDS)-0833, 2021). A site's number counts its element's sites in the structure's order.", "Spin–orbit coupling is left out, which can move the gradients at and beside Gd and Sn. In our tests it moved some heavy elements' by next to nothing, and Bi's in Bi₂Se₃ by over half.", "The gradient at Gd is less sure than the known error says: in our tests on three metals, Gd's was 0.4 to 1.6 times the measured one.", "The gradients are those of the magnetic state, whose order, uneven filling of the orbitals or slight distortion can give a site a gradient or an asymmetry that the structure's symmetry forbids. Where it makes a site's atoms differ, the largest is given. An NQR line leaves out the hyperfine field of that order, which would split it.", "The remaining notes are on the crystal's structure and ground state.", "r²SCAN can give a metal moments that are too large, or that the real one lacks, and can choose the wrong order."], "caution": "Some of these results are doubtful; see the notes after them.", "values": {"sites": {"Gd": {"Vzz_1e21_V_per_m2": -7.09, "asymmetry": 0.0, "isotope": "155Gd", "quadrupole_coupling_size_MHz": 218, "highest_NQR_line_MHz": 109}, "Ti": {"Vzz_1e21_V_per_m2": -3.03, "asymmetry": 0.12, "Vzz_axis": "at right angles to c", "isotope": "49Ti", "quadrupole_coupling_size_MHz": 18.1, "highest_NQR_line_MHz": 3.87}, "Sn1": {"Vzz_1e21_V_per_m2": -3.36, "asymmetry": 0.0}, "Sn2": {"Vzz_1e21_V_per_m2": -17.1, "asymmetry": 0.0}}}, "structure": {"cell": {"a": 5.816, "c": 22.916}, "sites": [["Gd", "3a", 0, 0, 0], ["Ti", "18h", 0.1606, 0.8394, 0.4379], ["Sn", "6c", 0, 0, 0.1292], ["Sn", "6c", 0, 0, 0.3319]], "relaxed_in": "r²SCAN", "starting_structure": "a calculated one from the Open Quantum Materials Database"}, "ground_state": {"method": "r²SCAN", "program": "dft", "energy_above_hull_meV_per_atom": 0, "magnetic_order": "ferrimagnetic", "kind_of_order_is_decided_in_this_method": false}, "notes_on_the_results": {"notes": ["Among the atoms of Ti, Vzz lies along 3 different directions.", "At Gd, Sn1 and Sn2, a coarser mesh of k-points may change the gradient by up to a quarter, or by 0.04 × 10²¹ V/m² where it is small.", "The remaining notes are on the crystal's structure and ground state.", "The magnetic order is undecided, since the lowest states are too close to rank with confidence.", "A further run with spin–orbit coupling ended with markedly other moments than the ground state's, which may or may not be the coupling's doing."]}, "run_times": {"this_property": ["r²SCAN single point with electric field gradients, 2 runs (11 atoms, spin-polarised): 38 s (500 k-points) and 90 s (1,323 k-points) on 16 vCPUs (AMD EPYC)."]}}